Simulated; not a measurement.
{"formula": "MgHgSi2P4", "space_group": "I-4", "property": "point defect", "of": {"defect": "O on P's site"}, "method": {"name": "HSE06 supercell at one k-point, with the atoms held where r²SCAN left them after a search in PBEsol, and corrected for its size", "program": "VASP 6.6.1, with our DFT code for the band gap and the permittivities, and pydefect 0.10.1 for the correction"}, "notes": ["Charges from +1 to −3 were calculated, in a supercell of 48 atoms whose images lie 10.4 Å apart. There, at one mean-value k-point, away from Γ, VASP relaxed 20 defect structures with PBEsol, and then, with r²SCAN, the best at each charge that the defect held. A relaxation stops, often at its first step in the second functional, once it is predicted to gain under 4 meV more in the first or 8 meV in the second, and that gain is counted. One that runs out of steps may have up to 50 meV left. The size correction (after Kumagai and Oba) uses a static permittivity of 12.2 to 13.0 by axis.", "VASP then ran HSE06 on four of the defect's structures and on the perfect cell, with the atoms held. Those are the states that were stable in r²SCAN or might become so, and the hybrid hasn't tested any other charge. The valence-band top is the perfect cell's highest level, moved by r²SCAN's step from its k-point to the true top, and the gap of 2.2 eV is HSE06's by our DFT code. These values leave out spin–orbit coupling, which hardly changes the ground state's gap.", "Only the nearest neighbours are listed, so longer bonds may be left out.", "The remaining notes are on the crystal's structure and ground state.", "The gap in r²SCAN is typically 20 to 30% too narrow, by our tests."], "values": {"host_band_gap_eV": 2.2, "stable_charges": [1, -1], "further_charges_may_be_stable": true, "transition_levels": [{"charges": "+1/-1", "above_valence_band_eV": 1.43, "below_conduction_band_eV": 0.77}]}, "structure": {"cell": {"a": 5.675, "c": 10.427}, "sites": [["Mg", "2a", 0, 0, 0], ["Hg", "2c", 0, 0.5, 0.25], ["Si", "2b", 0, 0, 0.5], ["Si", "2d", 0, 0.5, 0.75], ["P", "8g", 0.2064, 0.7467, 0.6231]], "relaxed_in": "r²SCAN", "starting_structure": "a calculated one from the Open Quantum Materials Database"}, "ground_state": {"method": "r²SCAN", "program": "our DFT code", "energy_above_hull_meV_per_atom": 0, "magnetic_order": "none"}, "notes_on_the_results": {"notes": ["As the Fermi level rises through the gap, the defect's charge goes from +1 to −1. (+1/−1) lies 1.43 eV above the valence-band top and 0.77 eV below the conduction-band bottom. It takes more than one electron at once, but there the charge 0 lies 0.08 eV higher, so near that a negative U isn't shown.", "Counting from the valence-band top, the study from r²SCAN's energies, in the same gap, has (+1/−1) at 1.33 eV.", "At a charge of +1, it has 2 Si at 1.79 Å and 1 Mg at 2.34 Å, where P had 2 Si at 2.25 Å, 1 Mg at 2.53 Å and 1 Hg at 2.57 Å (of which 1 Hg is now 3.52 Å away), and lies 0.5 Å off the site. At a charge of −1, it has 1 Si at 1.62 Å, 1 Mg at 1.94 Å and 1 Hg at 2.68 Å, where P had 2 Si at 2.25 Å, 1 Mg at 2.53 Å and 1 Hg at 2.57 Å (of which 1 Si is now 3.21 Å away), and lies 1.0 Å off the site, and one Hg atom has moved 1.3 Å off its site."], "on_the_method": {"known_error": "Twenty donors' levels were 0.13 eV from measured ones on average, but the eight deeper than 0.1 eV were 0.3 off and the worst 1.2."}}, "run_times": {"this_property": ["Our DFT code, r²SCAN single point (8 atoms, 4×4×4 k-mesh): 7 s on 4 vCPUs (AMD EPYC).", "Our DFT code, HSE06 single point with band energies (8 atoms, 4×4×4 k-mesh, bands at 6 k-points): 59 s on 16 vCPUs (AMD EPYC).", "Our DFT code, r²SCAN single point with band energies (8 atoms, 5×5×5 k-mesh, bands at 4 k-points): 7 s on 4 vCPUs (AMD EPYC).", "Our DFT code, r²SCAN DFPT Γ-point phonons, permittivity and Born charges with their ground state (8 atoms, 5×5×5 k-mesh, further k-points of its own for the field's response): 32 s on 16 vCPUs (AMD EPYC).", "pydefect, finite-size charge corrections, 24 runs: 2 to 3 s each on 4 vCPUs, summing to 53 s.", "Its runs, timed or not, include those on the perfect crystal, and the semilocal search for the defect's structures."]}}